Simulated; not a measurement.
{"formula": "Mg3AsP", "space_group": "P2_1/m", "property": "spin–orbit splittings at the band edges", "method": {"name": "r²SCAN with spin–orbit coupling", "program": "dft", "known_error": "In our tests on 11 semiconductors with no atom heavier than tellurium, r²SCAN's split-off energies were typically 5% under the measured ones (in Carrier and Wei, arXiv:cond-mat/0403409), while its gaps are usually too narrow, and its spin splittings have had only one test against measurement (Sakano et al., arXiv:1205.3005)."}, "notes": ["The bands, and so the gap, were made self-consistent with spin–orbit coupling, with no atom moved.", "The crystal has an inversion, which with time reversal keeps every level twofold, so no band's spins are split.", "Coordinates of k are in the reciprocal axes of the conventional cell.", "The remaining notes are on the crystal's structure and ground state.", "The gap in r²SCAN+rVV10 is typically 20 to 30% too narrow, by our tests."], "structure": {"cell": {"a": 6.313, "b": 4.319, "c": 8.962, "beta": 93.84}, "sites": [["Mg", "2e", 0.0168, 0.25, 0.127], ["Mg", "2e", 0.5257, 0.25, 0.1559], ["Mg", "2e", 0.974, 0.25, 0.6229], ["As", "2e", 0.7332, 0.25, 0.8881], ["P", "2e", 0.8164, 0.25, 0.3544]], "relaxed_in": "r²SCAN+rVV10", "starting_structure": "a calculated one from the Alexandria database"}, "values": {"r²SCAN_gap_without_the_coupling_eV": 1.87, "r²SCAN_gap_with_the_coupling_eV": 1.87, "valence_top_at": "zone-boundary point k = (0, 0, 0.5)", "conduction_bottom_at": "Γ", "valence_spin_splitting_meV": 0, "valence_spin_splitting_coefficient_α_eV_Å": 0, "conduction_spin_splitting_meV": 0, "conduction_spin_splitting_coefficient_α_eV_Å": 0}, "ground_state": {"method": "r²SCAN+rVV10", "program": "dft", "energy_above_hull_meV_per_atom": 100, "magnetic_order": "none"}, "notes_on_the_results": {"notes": ["Without the coupling, neither edge is a threefold level that lies clear of the other bands, so no split-off energy is given."]}, "run_times": {"this_property": ["r²SCAN single point, 2 runs (10 atoms): 7 s (36 k-points) and 13 s (180 k-points) on 4 vCPUs (AMD EPYC).", "r²SCAN single point with band energies (10 atoms, 36 k-points, bands at 101 k-points): 6 s on 16 vCPUs (AMD EPYC).", "r²SCAN single point with band energies (10 atoms, 36 k-points, bands at 20 k-points): 8 s on 4 vCPUs (AMD EPYC).", "r²SCAN+SOC single point with band energies (10 atoms, 36 k-points, with a search for the band edges over many further k-points): 10 s on 16 vCPUs (AMD EPYC).", "Together these used 6.1 vCPU-minutes."]}}